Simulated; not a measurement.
{"formula": "CrAs", "space_group": "P6_3/mmc", "property": "Bader charges", "method": {"name": "r²SCAN, with Bader's analysis of the density", "program": "our DFT code", "known_error": "In our tests on over 100 crystals, our DFT code's and VASP's mean charges of an element differed by 0.01 e in the median, and by about 0.3 e at most, in perchlorates, where our DFT code's match a calculation with all the electrons."}, "notes": ["A Bader charge is not an oxidation state: in a salt it's usually smaller, and in an alloy it also counts how the atoms share the space.", "Our own script averages the atoms' charges, and gives any maximum of the density on a bond between two like atoms of a non-metal or metalloid to those atoms.", "Electrons between the atoms, as in an electride, count as an atom's unless the density has a maximum there.", "The remaining notes are on the crystal's structure and ground state.", "r²SCAN can give a metal moments that are too large, or that the real one lacks, and can choose the wrong order.", "r²SCAN's large moments on Cr made several metals' volumes over 5% too large in our tests."], "caution": "The crystal's structure or ground state is in some doubt; see the notes after the results.", "values": {"mean_charges_e": {"Cr": 0.98, "As": -0.98}, "mean_basin_volumes_Å3": {"Cr": 11.0, "As": 22.4}}, "structure": {"cell": {"a": 3.759, "c": 5.46}, "sites": [["Cr", "2a", 0, 0, 0], ["As", "2c", "1/3", "2/3", 0.25]], "relaxed_in": "r²SCAN", "starting_structure": "a measured one from the Crystallography Open Database"}, "ground_state": {"method": "r²SCAN", "program": "our DFT code", "energy_above_hull_meV_per_atom": 0, "magnetic_order": "antiferromagnetic"}, "notes_on_the_results": {"notes": ["The remaining notes are on the crystal's structure and ground state.", "Its volume ends 7% larger than in the measured structure from which it began, which is beyond the usual error.", "The crystal's relaxation began in space group Pnma with 8 atoms in the primitive cell, and ended within 0.03 Å of the higher symmetry of space group P6_3/mmc."]}, "run_times": {"this_property": ["Our DFT code, r²SCAN single point with Bader charges (8 atoms, 648 k-points, spin-polarised): 53 s on 16 vCPUs (Intel Xeon)."]}}